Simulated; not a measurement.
{"material": "amorphous SiO₂/largely crystalline HfO₂ with an oxide layer of 75% Cs and 25% Pb", "family": "dipole layers between amorphous silica and largely crystalline hafnia", "design": {"dopant": "Cs", "codopant": "Pb", "share": 25}, "added_cations_1e14_per_cm2": {"Cs": 5.44, "Pb": 1.81}, "method": "Learned potentials made this structure. NEP89 quenched the two films, and PET-MAD relaxed them, and then, with every mass set to 25 u, melted the middle of the stack at 5000 K, held it at 3200 K for 4.5 ps, cooled it to 1400 K in 9 ps and then to 100 K, and relaxed it. r²SCAN at 500 eV (PAW, Γ point, dipole correction) then relaxed it for up to 12 steps, towards 0.12 eV/Å. Atoms tagged 0 stayed where the potentials put them, and those tagged 2 moved as one body. The undoped stacks' and crystalline oxides' values were calculated beforehand in the DFT code, with the same PAW files. A threshold shift is the vacuum step of a blank, which is the same stack with a layer of HfO₂, less this stack's.", "check_against_measurements": "This method missed its check: for six elements, differences between mean shifts were 0.32 V off, where 0.25 was allowed and predicting no change gives 0.44. That supports a large change's direction, and not its size. The other quantities are unchecked. No measured shift was compared for Cs. No measured shift was compared for Pb.", "limits": "There is no silicon channel, gate metal or fixed charge, and the layer was put at the interface by hand. The potentials have no explicit long-range electrostatics. PET-MAD's energies favour large dipoles more than r²SCAN's do, so it probably exaggerates differences between layers. The slab's free faces can set its gap. The melt's height is fixed by an assumed volume for each oxide, which the added thickness mostly repeats.", "note": "This is one small glass. Its step scatters from glass to glass by 0.6 to 1.2 V, depending on the layer, so only the mean of many is a prediction. A state's shares are as the DFT code divides it among the atoms, and another division would give other shares.", "zero_of_the_shifts": "The blank only adds HfO₂ to HfO₂, which should shift nothing, yet its vacuum step lies 0.26 ± 0.05 V from that of the stack with no layer, for an unknown cause. So the zero of these shifts is unsure by about that much, and those from the blank were mostly more negative than the measured ones.", "threshold_shift_of_all_cells_V": {"mean": -2.036, "standard_error": 0.105, "cells": 127, "mean_from_the_stack_with_no_layer": -1.767}, "r2SCAN": {"vacuum_step_hafnia_less_silica_eV": 2.681, "slab_gap_eV": 1.403, "highest_filled_state_shares": {"O": 0.92, "Si": 0.0, "Hf": 0.07, "Cs": 0.01, "Pb": 0.0}, "lowest_empty_state_shares": {"O": 0.69, "Si": 0.3, "Hf": 0.0, "Cs": 0.01, "Pb": 0.0}, "threshold_shift_V": -3.228, "largest_force_left_eV_per_angstrom": 0.07, "dopants": {"Cs": {"effective_coordination_number": 4.18, "oxygen_bond_angstrom": 2.96, "share_of_its_oxygens_on_Si": 0.58, "share_of_its_oxygens_on_Hf": 0.42}, "Pb": {"effective_coordination_number": 3.0, "oxygen_bond_angstrom": 2.241, "share_of_its_oxygens_on_Si": 0.33, "share_of_its_oxygens_on_Hf": 0.67}}, "Si_O_Si_bridges": 45, "oxygens_on_one_Si": 5, "O_O_bonds": 0}, "structure_from_the_learned_potentials": {"cell_angstrom": [10.5, 10.5, 30.0], "elements": "O O Si Si O O O O O Si O O O Si Si Si O O Si O Si O O Si O Si O Si O O O O O O O Si Si O Si O Si Si Si O O O Si Si O Si O O O O Si O O Si O O O O O O Si O O O O O Si O Hf O O O O Hf Hf Hf O O O O O Hf O Hf O Hf O O O O Hf Hf O O Hf O O O Hf Hf Hf O O O O Hf O O Hf O O Hf Hf O O O O O O O O Hf O Hf O O O O Hf O O O Hf Hf O Hf O O Hf O Cs Cs O Cs Pb Cs O Cs O O O Cs Pb", "tags": "0101110001010011111010110011101101100000001000010100000110111011010100112212122211112121211122221212111212221122211211221221111211121221222112121111111111111", "positions_angstrom": [[4.548, 9.423, 6.072], [9.821, 3.495, 9.205], [1.286, 8.733, 8.681], [0.3, 2.05, 9.645], [3.908, 2.15, 13.013], [3.789, 1.331, 10.602], [8.358, 1.677, 8.242], [8.595, 7.397, 7.535], [8.01, 4.345, 7.347], [4.115, 5.34, 9.78], [7.079, 8.586, 5.582], [9.944, 0.886, 10.292], [4.397, 6.359, 8.458], [4.321, 5.8, 6.962], [3.36, 8.676, 13.387], [3.44, 0.89, 12.13], [9.002, 8.795, 9.752], [6.669, 6.55, 12.777], [9.258, 4.714, 10.494], [0.946, 1.65, 8.224], [9.369, 7.417, 8.96], [2.76, 8.645, 7.993], [5.986, 1.444, 9.481], [3.478, 3.679, 13.494], [8.089, 6.135, 5.356], [7.242, 4.876, 6.002], [7.713, 10.397, 11.45], [4.543, 2.226, 9.49], [4.142, 9.984, 12.617], [6.336, 0.711, 5.1], [2.04, 8.404, 12.417], [2.51, 5.107, 9.917], [6.229, 2.314, 7.139], [4.204, 7.308, 13.308], [2.353, 4.287, 12.463], [0.662, 1.818, 6.613], [0.393, 9.435, 6.006], [3.767, 2.085, 8.074], [6.037, 2.273, 5.542], [2.039, 2.406, 6.037], [8.977, 3.139, 7.811], [6.831, 1.205, 8.14], [1.266, 9.598, 11.673], [0.237, 0.528, 5.707], [6.647, 10.227, 7.519], [4.456, 2.57, 5.401], [3.451, 2.866, 6.656], [9.095, 10.048, 10.862], [1.895, 8.942, 5.564], [1.639, 4.34, 11.044], [9.952, 2.892, 6.528], [6.951, 3.549, 5.03], [3.434, 4.455, 6.938], [9.718, 8.455, 5.413], [8.378, 7.651, 5.948], [4.75, 3.822, 9.737], [1.352, 2.796, 10.582], [3.227, 8.516, 6.419], [10.188, 9.467, 11.97], [0.205, 5.069, 11.166], [1.848, 0.532, 12.176], [3.613, 6.975, 6.092], [4.773, 4.67, 13.317], [4.681, 6.094, 11.06], [6.135, 9.835, 6.021], [8.841, 6.079, 9.717], [0.512, 7.299, 8.857], [8.24, 3.964, 11.352], [0.296, 9.447, 7.619], [5.799, 5.492, 6.396], [5.18, 6.148, 12.656], [1.517, 9.497, 10.066], [1.473, 0.181, 23.44], [5.308, 8.935, 22.961], [9.192, 7.153, 21.223], [0.105, 0.185, 24.913], [3.1, 7.69, 17.696], [9.31, 1.931, 24.541], [1.473, 7.181, 23.439], [9.31, 8.93, 24.543], [4.049, 7.381, 20.743], [9.21, 8.496, 19.107], [3.999, 3.709, 21.11], [8.045, 0.188, 17.35], [5.353, 7.184, 24.919], [7.859, 7.147, 19.726], [8.165, 0.181, 24.969], [5.065, 5.449, 20.793], [2.585, 1.931, 23.157], [10.372, 5.446, 20.841], [3.705, 5.368, 19.275], [6.465, 5.417, 19.321], [0.106, 7.184, 24.914], [8.165, 3.682, 24.968], [4.058, 8.93, 24.544], [6.722, 7.181, 23.445], [8.905, 2.159, 19.24], [0.058, 5.437, 22.956], [2.34, 0.379, 19.455], [7.833, 1.932, 23.157], [2.364, 3.67, 17.57], [6.401, 2.05, 19.268], [7.781, 3.735, 19.791], [1.473, 3.681, 23.44], [5.362, 8.972, 20.884], [8.164, 7.18, 24.97], [5.354, 0.183, 24.918], [7.834, 5.432, 23.156], [2.556, 0.28, 17.429], [5.077, 1.923, 20.79], [7.836, 8.931, 23.157], [5.354, 3.683, 24.919], [4.057, 5.431, 24.545], [1.172, 5.53, 19.279], [1.234, 7.158, 21.293], [4.058, 1.93, 24.546], [7.739, 0.345, 19.156], [6.517, 7.15, 21.332], [0.059, 8.936, 22.957], [5.307, 5.436, 22.962], [2.942, 3.575, 14.961], [0.105, 3.683, 24.912], [2.913, 3.682, 24.968], [6.428, 0.248, 21.325], [1.202, 3.714, 21.262], [10.256, 1.912, 20.813], [6.471, 3.677, 21.327], [6.722, 0.18, 23.446], [4.009, 10.391, 20.507], [9.229, 0.107, 20.676], [9.185, 3.713, 21.22], [2.913, 0.181, 24.968], [2.494, 7.098, 19.473], [0.058, 1.936, 22.955], [2.586, 8.932, 23.153], [1.2, 0.248, 21.296], [9.309, 5.431, 24.542], [6.722, 3.682, 23.445], [5.307, 1.937, 22.961], [2.475, 3.728, 19.579], [1.437, 8.97, 19.402], [2.912, 7.181, 24.967], [10.394, 8.891, 20.762], [2.585, 5.432, 23.155], [5.722, 8.761, 10.217], [5.203, 3.912, 16.951], [1.069, 1.961, 19.292], [1.603, 5.934, 16.055], [1.584, 2.149, 16.395], [10.343, 9.368, 16.665], [3.632, 2.025, 19.365], [7.076, 2.125, 13.055], [8.946, 5.408, 19.284], [2.882, 9.032, 14.846], [6.596, 8.886, 19.319], [9.211, 6.916, 13.216], [4.139, 9.324, 16.722]]}, "structure_after_r2SCAN": {"cell_angstrom": [10.5, 10.5, 30.0], "elements": "O O Si Si O O O O O Si O O O Si Si Si O O Si O Si O O Si O Si O Si O O O O O O O Si Si O Si O Si Si Si O O O Si Si O Si O O O O Si O O Si O O O O O O Si O O O O O Si O Hf O O O O Hf Hf Hf O O O O O Hf O Hf O Hf O O O O Hf Hf O O Hf O O O Hf Hf Hf O O O O Hf O O Hf O O Hf Hf O O O O O O O O Hf O Hf O O O O Hf O O O Hf Hf O Hf O O Hf O Cs Cs O Cs Pb Cs O Cs O O O Cs Pb", "tags": "0101110001010011111010110011101101100000001000010100000110111011010100112212122211112121211122221212111212221122211211221221111211121221222112121111111111111", "positions_angstrom": [[4.548, 9.423, 6.072], [9.828, 3.5, 9.184], [1.286, 8.733, 8.681], [0.313, 2.086, 9.652], [3.827, 2.284, 13.129], [3.794, 1.522, 10.666], [8.358, 1.677, 8.242], [8.595, 7.397, 7.535], [8.01, 4.345, 7.347], [4.149, 5.384, 9.808], [7.079, 8.586, 5.582], [10.001, 0.882, 10.274], [4.397, 6.359, 8.458], [4.321, 5.8, 6.962], [3.527, 8.849, 13.43], [3.439, 1.045, 12.188], [9.03, 8.813, 9.754], [6.799, 6.529, 12.722], [9.242, 4.748, 10.532], [0.946, 1.65, 8.224], [9.367, 7.424, 8.979], [2.76, 8.645, 7.993], [5.969, 1.454, 9.462], [3.468, 3.854, 13.599], [8.089, 6.135, 5.356], [7.242, 4.876, 6.002], [7.773, 10.46, 11.442], [4.556, 2.288, 9.491], [4.218, 10.158, 12.578], [6.336, 0.711, 5.1], [2.158, 8.523, 12.516], [2.548, 5.148, 9.969], [6.229, 2.314, 7.139], [4.398, 7.497, 13.242], [2.326, 4.358, 12.507], [0.662, 1.818, 6.613], [0.393, 9.435, 6.006], [3.767, 2.085, 8.074], [6.037, 2.273, 5.542], [2.039, 2.406, 6.037], [8.977, 3.139, 7.811], [6.831, 1.205, 8.14], [1.335, 9.632, 11.703], [0.237, 0.528, 5.707], [6.647, 10.227, 7.519], [4.456, 2.57, 5.401], [3.451, 2.866, 6.656], [9.153, 10.062, 10.88], [1.895, 8.942, 5.564], [1.641, 4.395, 11.086], [9.952, 2.892, 6.528], [6.951, 3.549, 5.03], [3.434, 4.455, 6.938], [9.718, 8.455, 5.413], [8.378, 7.651, 5.948], [4.804, 3.884, 9.659], [1.351, 2.864, 10.569], [3.227, 8.516, 6.419], [10.249, 9.469, 11.973], [0.194, 5.117, 11.166], [1.863, 0.608, 12.14], [3.613, 6.975, 6.092], [4.786, 4.785, 13.264], [4.755, 6.166, 11.04], [6.135, 9.835, 6.021], [8.822, 6.083, 9.708], [0.512, 7.299, 8.857], [8.242, 3.906, 11.317], [0.296, 9.447, 7.619], [5.799, 5.492, 6.396], [5.274, 6.23, 12.642], [1.555, 9.458, 10.082], [2.18, 1.186, 23.697], [6.014, 9.94, 23.218], [9.894, 8.157, 21.475], [0.811, 1.19, 25.17], [3.638, 8.617, 17.863], [10.017, 2.936, 24.798], [2.179, 8.186, 23.696], [10.017, 9.934, 24.8], [4.755, 8.388, 20.932], [9.883, 9.532, 19.379], [4.7, 4.699, 21.336], [8.713, 1.187, 17.591], [6.06, 8.189, 25.176], [8.55, 8.144, 19.996], [8.871, 1.186, 25.226], [5.769, 6.442, 21.03], [3.292, 2.936, 23.414], [11.069, 6.438, 21.107], [4.392, 6.356, 19.508], [7.161, 6.401, 19.556], [0.812, 8.189, 25.171], [8.871, 4.687, 25.225], [4.764, 9.935, 24.801], [7.428, 8.186, 23.702], [9.618, 3.157, 19.493], [0.764, 6.442, 23.213], [3.043, 1.33, 19.754], [8.54, 2.936, 23.414], [3.025, 4.556, 17.808], [7.108, 3.022, 19.528], [8.48, 4.733, 20.045], [2.179, 4.686, 23.697], [6.068, 9.964, 21.15], [8.871, 8.185, 25.227], [6.06, 1.188, 25.175], [8.54, 6.437, 23.413], [3.091, 1.198, 17.661], [5.79, 2.906, 21.059], [8.542, 9.936, 23.414], [6.06, 4.688, 25.176], [4.764, 6.436, 24.802], [1.86, 6.495, 19.521], [1.943, 8.136, 21.528], [4.764, 2.935, 24.803], [8.456, 1.313, 19.425], [7.212, 8.147, 21.576], [0.765, 9.941, 23.214], [6.014, 6.441, 23.219], [2.999, 3.927, 15.071], [0.811, 4.688, 25.169], [3.619, 4.687, 25.225], [7.142, 1.245, 21.56], [1.902, 4.695, 21.498], [10.951, 2.921, 21.085], [7.166, 4.674, 21.568], [7.429, 1.185, 23.703], [4.708, 11.377, 20.789], [9.943, 1.115, 20.953], [9.877, 4.719, 21.473], [3.619, 1.186, 25.225], [3.163, 8.065, 19.728], [0.764, 2.941, 23.212], [3.293, 9.937, 23.41], [1.918, 1.263, 21.538], [10.016, 6.436, 24.799], [7.428, 4.687, 23.702], [6.013, 2.942, 23.218], [3.189, 4.719, 19.842], [2.137, 9.946, 19.678], [3.618, 8.186, 25.224], [11.089, 9.887, 21.035], [3.292, 6.437, 23.412], [5.765, 8.828, 10.34], [5.729, 4.15, 17.201], [1.765, 2.922, 19.528], [2.192, 6.673, 16.348], [1.786, 3.036, 17.06], [10.934, 10.127, 16.905], [4.334, 2.984, 19.61], [7.142, 2.145, 13.275], [9.648, 6.418, 19.54], [3.175, 9.272, 14.895], [7.282, 9.884, 19.562], [9.227, 7.0, 13.669], [4.458, 10.184, 16.726]]}, "run_times": ["melt and quench of 2 cells with the learned potential PET-MAD, 64 runs (157 atoms): 2,016 to 4,639 s each on 4 vCPUs (AMD EPYC, Intel Xeon).", "r²SCAN relaxation, 127 runs (157 atoms): 111 to 1,214 s each on 16 vCPUs (AMD EPYC, Intel Xeon).", "HSE06 single point, 4 runs (157 atoms): 427 to 659 s each on 16 vCPUs (AMD EPYC)."]}